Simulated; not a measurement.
{"formula": "Ag3In8Ga", "space_group": "Pm-3m", "property": "orbital make-up of the electronic states", "method": {"name": "r²SCAN, with Löwdin's projections of the states", "program": "our DFT code", "known_error": "In our tests on 61 crystals, our DFT code and VASP agreed within 0.05 eV on a centre and 1 point on a share nine times in ten, but another choice of orbitals often changes a share by 10 to 60% of itself, and typically moves a centre by 0.1 eV, or by 0.3 for an early metal's d and 0.7 for a metal's p."}, "notes": ["Our DFT code projects the states on free atoms' orbitals, made orthogonal by Löwdin's method, and our own script averages over energy, so counts and shares are approximate.", "A shell's centre is the mean energy of the middle 80% of its filled states, over all its element's atoms, and its marks are the means around their 10% and 90% points. Its count includes its share of the bonds, so a formally empty shell has one too.", "Energies are from the Fermi level, and states are counted down to −12 eV, or −17 for In 5s, In 5p, Ga 4s and Ga 4p. A shell may have gaps between its marks, so its centre is a mean and needn't be a level. Weight in a distant band can pull a mark far out, and the centre too.", "Densities of states are of both spins, and are converged to about 5%, except beside narrow peaks and in dips. Those at the Fermi level are averaged over about 0.1 eV, so beside a steep edge they take in its tail.", "The rest of the states lies in shells that aren't named, such as most elements' outer s, or in no orbital, as between the atoms. Most metals' empty p shells aren't projected on, so their neighbours' counts and shares take in part of that weight.", "These states are calculated without spin–orbit coupling, which would split In 5p."], "structure": {"cell": {"a": 6.631}, "sites": [["Ag", "3c", 0, 0.5, 0.5], ["In", "8g", 0.2512, 0.2512, 0.2512], ["Ga", "1a", 0, 0, 0]], "relaxed_in": "r²SCAN", "starting_structure": "a calculated one from the Alexandria database"}, "values": {"filled_shells": {"Ag 4d": {"electrons_per_atom": 9.7, "centre_eV": -5.61, "lower_mark_eV": -6.3, "upper_mark_eV": -4.8}, "In 5s": {"electrons_per_atom": 1.2, "centre_eV": -5.24, "lower_mark_eV": -8.5, "upper_mark_eV": -1.2}, "In 5p": {"electrons_per_atom": 1.9, "centre_eV": -3.31, "lower_mark_eV": -7.5, "upper_mark_eV": -0.6}, "Ga 4s": {"electrons_per_atom": 1.1, "centre_eV": -6.53, "lower_mark_eV": -9.4, "upper_mark_eV": -2.1}, "Ga 4p": {"electrons_per_atom": 2.3, "centre_eV": -3.64, "lower_mark_eV": -7.5, "upper_mark_eV": -0.8}}, "states_at_the_fermi_level_per_eV_per_atom": 0.32, "mean_states_per_eV_per_atom_in_ranges_from_the_fermi_level": {"−1.5 to 0 eV": 0.36, "−0.3 to 0 eV": 0.34, "0 to 0.3 eV": 0.33, "0 to 1.5 eV": 0.35}, "shares_at_the_fermi_level_percent": {"In 5p": 60, "In 5s": 24, "Ga 4p": 5, "Ag 4d": 4, "Ga 4s": 2, "the rest": 6}, "states_at_the_fermi_level_per_eV_per_atom_of_its_element": {"Ag 4d": 0.051, "In 5s": 0.11, "In 5p": 0.29, "Ga 4s": 0.063, "Ga 4p": 0.18}}, "ground_state": {"method": "r²SCAN", "program": "our DFT code", "energy_above_hull_meV_per_atom": 3, "magnetic_order": "none"}, "notes_on_the_results": {"notes": ["Within 1.5 eV of the Fermi level the density of states, per eV and atom and averaged over about 0.1 eV, is lowest (0.28) at +1.35 eV."]}, "run_times": {"this_property": ["Our DFT code, r²SCAN single point with density of states (12 atoms, 6×6×6 k-mesh, 10×10×10 k-mesh for the density of states): 16 s on 16 vCPUs (AMD EPYC)."]}}